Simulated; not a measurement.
{"formula": "PrRu4P12", "space_group": "Im-3", "property": "relaxed structure and ground state", "method": {"name": "rev-vdW-DF2", "program": "VASP 6.6.1", "in_general": "The crystal is relaxed with density functional theory in VASP, a plane-wave PAW code, using rev-vdW-DF2, a nonlocal van der Waals functional, with spin. DFT starts from a learned potential's guess (PET-MAD or PET-OMat) where that lies near the starting structure, and from the starting structure too where the guess goes far. A few collinear magnetic orders are tried wherever a moment survives, and the relaxation keeps the starting symmetry unless such an order lowers it. All this is at 0 K, for perfectly ordered crystals, without zero-point energy, spin–orbit coupling or a Hubbard U. VASP gives the energies, forces and stresses, and our own optimiser moves the atoms and the cell, with the stress corrected for the finite cutoff.", "caveats": ["Holding 4f in the core can leave false steps in formation energy against La and Lu, which keep it in the valence. We haven't measured them in rev-vdW-DF2. A frozen 4f shell overstates the lanthanides' contraction. In our r²SCAN tests against measured cells, insulators' volumes were typically 2% too large with Pr or Nd and 1 to 2% too small with Dy to Tm, against 0.5% too large with Y, La or Lu.", "Our PAW files hold the 4f electrons of Pr in the core, as those of a trivalent ion, so its 4f moments and levels are left out unless a method treats that shell by name."]}, "notes": ["Pr is calculated as trivalent, with its 4f electrons held in the core, so their moment and levels are left out.", "Holding 4f in the core can leave false steps in formation energy against La and Lu, which keep it in the valence. We haven't measured them in rev-vdW-DF2. A frozen 4f shell overstates the lanthanides' contraction. In our r²SCAN tests against measured cells, insulators' volumes were typically 2% too large with Pr or Nd and 1 to 2% too small with Dy to Tm, against 0.5% too large with Y, La or Lu."], "values": {"volume_Å3_per_atom": 15.57, "density_g_per_cm3": 5.75, "formation_energy_eV_per_atom": -0.695, "band_gap_eV": 0.0, "magnetic_order_without_4f_moments": "none"}, "structure": {"cell": {"a": 8.089}, "sites": [["Pr", "2a", 0, 0, 0], ["Ru", "8c", 0.25, 0.25, 0.25], ["P", "24g", 0, 0.1442, 0.3573]], "relaxed_in": "rev-vdW-DF2", "starting_structure": "a calculated one from the Materials Project", "before_relaxation": {"space_group": "Im-3", "cell": {"a": 8.072}, "sites": [["Pr", "2a", 0, 0, 0], ["Ru", "8c", 0.25, 0.25, 0.25], ["P", "24g", 0, 0.1434, 0.3584]]}}, "notes_on_the_results": {"notes": ["Relaxed PrRu₄P₁₂: space group Im-3, 17 atoms in the primitive cell, 15.57 Å³ per atom, 5.75 g/cm³", "Neighbours: Pr has 12 P at 3.12 Å and 8 Ru at 3.50 Å. Ru has 6 P at 2.36 Å and 2 Pr at 3.50 Å [RuP₆ octahedron, angles 82 to 98°]. P has 2 P at 2.31 and 2.33 Å, 2 Ru at 2.36 Å and 1 Pr at 3.12 Å.", "Formation energy: −0.695 eV per atom, from double hcp Pr (space group P6_3/mmc), hcp Ru (space group P6_3/mmc) and black P (space group Cmce; measured enthalpies usually start from red P or else from white P, which lies higher).", "Magnetism: no moments survive from a start with parallel spins. Pr's 4f moment is left out, since its 4f electrons are held in the core.", "Band gap (rev-vdW-DF2): none, so it is a metal. The density of states at the Fermi level, averaged over about 0.1 eV, is 0.27 per eV per atom."]}, "run_times": {"this_calculation": ["The learned potential PET-OMat, first guess at the structure, which DFT may not use (17 atoms): 8 s on 4 vCPUs (AMD EPYC).", "VASP, rev-vdW-DF2 single point, 2 runs (17 atoms): 40 s (3×3×3 k-mesh, spin-polarised, light settings) and 62 s (6×6×6 k-mesh) on 32 vCPUs (Intel Xeon).", "The learned potential PET-OMat, finite-difference Hessian to precondition DFT's relaxation (17 atoms): 17 s on 4 vCPUs (AMD EPYC).", "VASP, rev-vdW-DF2 relaxation (17 atoms, 5×5×5 k-mesh, 3 steps): 1.7 min on 32 vCPUs (Intel Xeon).", "VASP, rev-vdW-DF2 single point with band energies (17 atoms, 6×6×6 k-mesh, bands at 35 k-points): 1.9 min on 32 vCPUs (AMD EPYC).", "Together these used 2.8 vCPU-hours."]}}